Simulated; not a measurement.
{"material": "amorphous SiO₂/largely crystalline HfO₂ with an oxide layer of 75% B and 25% Nb", "family": "dipole layers between amorphous silica and largely crystalline hafnia", "design": {"dopant": "Nb", "codopant": "B", "share": 75}, "added_cations_1e14_per_cm2": {"B": 5.44, "Nb": 1.81}, "method": "Learned potentials made this structure. NEP89 quenched the two films, and PET-MAD relaxed them, and then, with every mass set to 25 u, melted the middle of the stack at 5000 K, held it at 3200 K for 4.5 ps, cooled it to 1400 K in 9 ps and then to 100 K, and relaxed it. r²SCAN at 500 eV (PAW, Γ point, dipole correction) then relaxed it for up to 12 steps, towards 0.12 eV/Å. Atoms tagged 0 stayed where the potentials put them, and those tagged 2 moved as one body. The undoped stacks' and crystalline oxides' values were calculated beforehand in the DFT code, with the same PAW files. A threshold shift is the vacuum step of a blank, which is the same stack with a layer of HfO₂, less this stack's.", "check_against_measurements": "This method missed its check: for six elements, differences between mean shifts were 0.32 V off, where 0.25 was allowed and predicting no change gives 0.44. That supports a large change's direction, and not its size. The other quantities are unchecked. No measured shift was compared for B. No measured shift was compared for Nb.", "limits": "There is no silicon channel, gate metal or fixed charge, and the layer was put at the interface by hand. The potentials have no explicit long-range electrostatics. PET-MAD's energies favour large dipoles more than r²SCAN's do, so it probably exaggerates differences between layers. The slab's free faces can set its gap. The melt's height is fixed by an assumed volume for each oxide, which the added thickness mostly repeats.", "note": "This is one small glass. Its step scatters from glass to glass by 0.6 to 1.2 V, depending on the layer, so only the mean of many is a prediction. A state's shares are as the DFT code divides it among the atoms, and another division would give other shares.", "zero_of_the_shifts": "The blank only adds HfO₂ to HfO₂, which should shift nothing, yet its vacuum step lies 0.26 ± 0.05 V from that of the stack with no layer, for an unknown cause. So the zero of these shifts is unsure by about that much, and those from the blank were mostly more negative than the measured ones. This layer's mean shift is negative from the blank and positive from the stack with no layer, so the calculation doesn't show which way it moves a threshold.", "threshold_shift_of_all_cells_V": {"mean": -0.099, "standard_error": 0.079, "cells": 126, "mean_from_the_stack_with_no_layer": 0.168}, "r2SCAN": {"vacuum_step_hafnia_less_silica_eV": -1.835, "slab_gap_eV": 3.018, "highest_filled_state_shares": {"O": 0.94, "Si": 0.02, "Hf": 0.03, "B": 0.01, "Nb": 0.0}, "lowest_empty_state_shares": {"O": 0.32, "Si": 0.0, "Hf": 0.05, "B": 0.0, "Nb": 0.61}, "threshold_shift_V": -0.088, "largest_force_left_eV_per_angstrom": 0.081, "dopants": {"B": {"effective_coordination_number": 3.08, "oxygen_bond_angstrom": 1.39, "share_of_its_oxygens_on_Si": 0.38, "share_of_its_oxygens_on_Hf": 0.56}, "Nb": {"effective_coordination_number": 4.52, "oxygen_bond_angstrom": 1.907, "share_of_its_oxygens_on_Si": 0.22, "share_of_its_oxygens_on_Hf": 0.67}}, "Si_O_Si_bridges": 42, "oxygens_on_one_Si": 12, "O_O_bonds": 0}, "structure_from_the_learned_potentials": {"cell_angstrom": [10.5, 10.5, 29.0], "elements": "O O O O O Si O Si O O O O Si O Si O Si O Si O O O O Si O Si Si Si O Si O O O Si O Si Si O Si Si O O Si O O Si O Si O O O O O O O Si Si O O O O Si O O O O O O Si O O Si O O O O Hf O Hf Hf Hf Hf O O O O O O O Hf O O O O O O Hf O Hf Hf O O O O O O Hf O O O O Hf O Hf O O O Hf O Hf O O O O Hf O O O O O Hf Hf Hf O O Hf Hf O O Hf O Hf Hf Hf O B O O O Nb O O O O O B Nb O B O B O B O B O", "tags": "1110100010101001100111111110100100011111110100100011001110100000010000101121112222212122212111212212111121221121212122222211221222121111121121121111111111111111111111", "positions_angstrom": [[3.66, 1.937, 9.845], [2.297, 7.591, 9.857], [6.386, 6.997, 12.292], [7.817, 4.798, 8.082], [1.144, 2.952, 9.77], [1.522, 1.25, 6.332], [5.402, 3.393, 7.825], [4.64, 0.647, 6.463], [6.443, 9.892, 12.496], [2.52, 8.545, 5.511], [3.649, 4.406, 9.85], [1.077, 5.396, 6.812], [4.4, 0.579, 9.514], [9.558, 6.74, 8.043], [8.636, 4.002, 6.926], [9.661, 1.438, 9.957], [2.652, 7.268, 11.398], [3.071, 0.876, 6.217], [10.462, 2.067, 8.685], [2.552, 8.712, 12.151], [0.279, 10.475, 14.864], [7.979, 6.936, 10.087], [3.986, 8.7, 14.298], [1.297, 6.328, 13.86], [9.188, 3.75, 15.275], [9.553, 1.648, 11.626], [3.319, 9.635, 13.212], [1.106, 8.886, 6.229], [8.604, 5.676, 12.329], [4.436, 5.568, 5.83], [0.708, 10.421, 5.769], [8.655, 2.983, 11.932], [4.964, 9.688, 5.829], [10.241, 6.297, 6.624], [1.336, 2.779, 5.726], [7.954, 9.762, 12.953], [5.411, 5.752, 11.957], [8.792, 0.36, 12.146], [2.671, 3.098, 10.353], [1.005, 1.21, 14.078], [4.103, 6.533, 11.382], [9.098, 4.67, 10.071], [2.011, 4.146, 6.358], [0.363, 1.657, 12.634], [1.316, 8.785, 7.855], [4.153, 4.334, 8.31], [4.259, 0.147, 12.355], [5.995, 3.208, 6.301], [0.04, 7.7, 5.846], [4.352, 5.691, 7.451], [0.043, 5.416, 14.37], [2.762, 5.713, 14.453], [7.597, 3.036, 6.195], [9.241, 5.176, 5.957], [3.136, 10.05, 9.568], [8.16, 4.415, 11.388], [7.922, 7.058, 11.754], [9.753, 3.099, 7.667], [8.595, 8.34, 12.436], [5.626, 4.54, 5.436], [3.855, 8.33, 7.75], [4.02, 8.399, 6.12], [4.667, 7.1, 5.384], [5.421, 1.825, 5.697], [1.115, 1.322, 7.876], [2.885, 3.044, 11.981], [2.792, 3.655, 7.711], [5.012, 0.698, 8.047], [2.661, 8.774, 8.773], [3.067, 4.83, 5.316], [6.488, 4.663, 11.249], [8.626, 5.834, 9.012], [2.513, 0.528, 13.793], [4.78, 4.92, 13.228], [2.249, 2.031, 23.682], [5.651, 0.187, 10.414], [3.91, 7.598, 19.605], [2.027, 0.612, 20.092], [7.499, 8.428, 23.255], [2.247, 5.842, 22.16], [0.498, 8.43, 23.258], [0.499, 3.178, 23.258], [7.499, 6.955, 21.867], [0.319, 5.223, 18.144], [0.498, 9.68, 21.673], [9.045, 8.078, 19.376], [0.499, 1.707, 21.868], [5.75, 7.283, 23.682], [0.499, 4.43, 21.675], [4.508, 7.716, 15.998], [9.246, 9.722, 23.629], [5.857, 6.188, 15.592], [5.624, 5.568, 20.011], [1.024, 7.779, 14.499], [9.248, 2.031, 23.681], [9.287, 0.34, 19.937], [3.999, 8.428, 23.259], [7.498, 1.706, 21.867], [6.775, 0.14, 15.977], [5.748, 5.842, 22.16], [7.817, 5.693, 17.975], [8.706, 2.967, 19.193], [5.721, 3.036, 19.455], [5.692, 9.119, 16.48], [2.248, 7.282, 23.684], [10.086, 7.606, 16.85], [5.747, 0.593, 22.157], [9.248, 7.281, 23.683], [2.115, 3.359, 19.422], [2.733, 5.894, 20.033], [3.996, 4.428, 21.676], [0.82, 9.784, 19.588], [7.498, 9.679, 21.672], [3.826, 4.333, 19.499], [3.996, 9.678, 21.674], [6.134, 0.672, 19.912], [2.246, 9.723, 23.632], [2.248, 0.593, 22.158], [0.499, 6.956, 21.868], [9.248, 0.594, 22.156], [5.748, 2.032, 23.682], [5.748, 4.474, 23.634], [3.783, 3.556, 14.756], [3.211, 1.675, 16.822], [7.498, 3.178, 23.258], [3.998, 1.706, 21.869], [2.152, 8.412, 19.428], [3.998, 6.955, 21.871], [7.496, 4.429, 21.674], [2.245, 4.473, 23.635], [7.335, 4.482, 19.592], [9.249, 5.842, 22.159], [7.403, 9.399, 19.577], [0.169, 10.22, 17.649], [8.118, 1.965, 16.365], [4.2, 2.068, 13.147], [4.846, 2.71, 16.423], [9.248, 4.472, 23.631], [5.43, 1.406, 15.002], [9.232, 1.204, 18.074], [5.749, 9.724, 23.631], [0.171, 3.839, 19.551], [1.909, 3.04, 16.858], [3.998, 3.178, 23.259], [8.202, 5.864, 15.071], [5.698, 0.37, 11.816], [2.442, 8.817, 16.477], [3.72, 4.136, 17.444], [5.87, 1.509, 17.694], [0.75, 8.987, 16.015], [5.792, 8.394, 19.653], [1.212, 2.458, 15.081], [7.826, 10.236, 17.744], [4.081, 7.009, 17.787], [1.56, 6.36, 12.246], [9.313, 5.063, 14.851], [9.421, 6.584, 18.277], [6.87, 3.992, 15.863], [3.746, 4.789, 14.126], [7.961, 9.942, 14.573], [6.954, 5.435, 15.518], [9.21, 5.419, 20.082], [5.896, 1.691, 19.057], [0.315, 2.464, 17.902], [8.07, 3.216, 15.826], [5.837, 1.794, 12.212]]}, "structure_after_r2SCAN": {"cell_angstrom": [10.5, 10.5, 29.0], "elements": "O O O O O Si O Si O O O O Si O Si O Si O Si O O O O Si O Si Si Si O Si O O O Si O Si Si O Si Si O O Si O O Si O Si O O O O O O O Si Si O O O O Si O O O O O O Si O O Si O O O O Hf O Hf Hf Hf Hf O O O O O O O Hf O O O O O O Hf O Hf Hf O O O O O O Hf O O O O Hf O Hf O O O Hf O Hf O O O O Hf O O O O O Hf Hf Hf O O Hf Hf O O Hf O Hf Hf Hf O B O O O Nb O O O O O B Nb O B O B O B O B O", "tags": "1110100010101001100111111110100100011111110100100011001110100000010000101121112222212122212111212212111121221121212122222211221222121111121121121111111111111111111111", "positions_angstrom": [[3.638, 1.93, 9.846], [2.287, 7.548, 9.78], [6.346, 6.95, 12.264], [7.817, 4.798, 8.082], [1.112, 2.95, 9.753], [1.522, 1.25, 6.332], [5.402, 3.393, 7.825], [4.64, 0.647, 6.463], [6.434, 9.904, 12.461], [2.52, 8.545, 5.511], [3.637, 4.401, 9.848], [1.077, 5.396, 6.812], [4.391, 0.579, 9.502], [9.558, 6.74, 8.043], [8.636, 4.002, 6.926], [9.613, 1.408, 9.89], [2.624, 7.26, 11.316], [3.071, 0.876, 6.217], [10.462, 2.067, 8.685], [2.509, 8.719, 12.035], [0.234, 10.522, 14.657], [7.952, 6.912, 10.082], [3.968, 8.732, 14.15], [1.272, 6.365, 13.73], [9.096, 3.793, 14.945], [9.491, 1.618, 11.537], [3.283, 9.66, 13.07], [1.106, 8.886, 6.229], [8.534, 5.602, 12.313], [4.436, 5.568, 5.83], [0.708, 10.421, 5.769], [8.547, 2.917, 11.837], [4.964, 9.688, 5.829], [10.241, 6.297, 6.624], [1.336, 2.779, 5.726], [7.95, 9.728, 12.89], [5.369, 5.726, 11.87], [8.81, 0.292, 12.065], [2.641, 3.097, 10.333], [0.981, 1.259, 13.908], [4.08, 6.546, 11.327], [9.115, 4.671, 10.063], [2.011, 4.146, 6.358], [0.332, 1.697, 12.479], [1.316, 8.785, 7.855], [4.153, 4.334, 8.31], [4.247, 0.157, 12.239], [5.995, 3.208, 6.301], [0.04, 7.7, 5.846], [4.352, 5.691, 7.451], [0.011, 5.492, 14.248], [2.726, 5.737, 14.321], [7.597, 3.036, 6.195], [9.241, 5.176, 5.957], [3.133, 10.041, 9.578], [8.11, 4.371, 11.32], [7.882, 7.005, 11.741], [9.753, 3.099, 7.667], [8.56, 8.28, 12.422], [5.626, 4.54, 5.436], [3.855, 8.33, 7.75], [4.02, 8.399, 6.12], [4.667, 7.1, 5.384], [5.421, 1.825, 5.697], [1.115, 1.322, 7.876], [2.831, 3.057, 11.956], [2.792, 3.655, 7.711], [5.012, 0.698, 8.047], [2.661, 8.774, 8.773], [3.067, 4.83, 5.316], [6.446, 4.651, 11.142], [8.626, 5.834, 9.012], [2.484, 0.556, 13.651], [4.738, 4.867, 13.123], [2.28, 2.151, 23.421], [5.674, 0.172, 10.355], [3.923, 7.763, 19.42], [2.059, 0.75, 19.834], [7.53, 8.548, 22.994], [2.278, 5.962, 21.899], [0.529, 8.549, 22.997], [0.53, 3.298, 22.996], [7.53, 7.075, 21.606], [0.314, 5.36, 17.866], [0.529, 9.8, 21.412], [9.07, 8.181, 19.166], [0.53, 1.827, 21.607], [5.78, 7.403, 23.42], [0.53, 4.55, 21.414], [4.469, 7.764, 15.852], [9.277, 9.842, 23.368], [5.821, 6.26, 15.426], [5.656, 5.675, 19.765], [1.045, 7.833, 14.338], [9.278, 2.151, 23.42], [9.316, 0.473, 19.686], [4.03, 8.548, 22.998], [7.528, 1.826, 21.606], [6.725, 0.174, 15.814], [5.778, 5.962, 21.898], [7.808, 5.808, 17.728], [8.717, 3.084, 18.937], [5.724, 3.145, 19.096], [5.653, 9.161, 16.347], [2.279, 7.402, 23.423], [10.04, 7.744, 16.62], [5.778, 0.713, 21.896], [9.279, 7.401, 23.422], [2.133, 3.532, 19.099], [2.735, 6.038, 19.808], [4.027, 4.548, 21.415], [0.845, 9.929, 19.336], [7.529, 9.799, 21.411], [3.84, 4.524, 19.211], [4.027, 9.798, 21.413], [6.154, 0.796, 19.701], [2.277, 9.843, 23.371], [2.278, 0.713, 21.897], [0.529, 7.076, 21.608], [9.279, 0.713, 21.895], [5.779, 2.152, 23.421], [5.778, 4.594, 23.373], [3.68, 3.572, 14.661], [3.226, 1.79, 16.701], [7.529, 3.298, 22.997], [4.029, 1.826, 21.608], [2.166, 8.548, 19.21], [4.029, 7.074, 21.61], [7.527, 4.549, 21.414], [2.276, 4.593, 23.374], [7.354, 4.587, 19.33], [9.279, 5.962, 21.898], [7.443, 9.495, 19.335], [0.191, 10.346, 17.402], [8.08, 2.046, 16.139], [4.196, 2.063, 13.068], [4.874, 2.811, 16.29], [9.278, 4.591, 23.37], [5.392, 1.487, 14.852], [9.25, 1.319, 17.811], [5.78, 9.844, 23.37], [0.182, 3.971, 19.272], [1.947, 3.166, 16.635], [4.029, 3.297, 22.998], [8.178, 5.958, 14.948], [5.704, 0.373, 11.746], [2.438, 8.879, 16.321], [3.752, 4.289, 17.178], [5.849, 1.487, 17.466], [0.755, 9.07, 15.817], [5.819, 8.52, 19.416], [1.185, 2.496, 14.91], [7.854, 10.324, 17.518], [4.081, 7.042, 17.646], [1.512, 6.356, 12.122], [9.254, 5.136, 14.642], [9.413, 6.702, 18.03], [6.832, 4.075, 15.698], [3.677, 4.782, 13.999], [7.978, 9.931, 14.5], [6.926, 5.522, 15.369], [9.228, 5.533, 19.82], [5.901, 1.768, 18.804], [0.316, 2.597, 17.653], [8.016, 3.283, 15.58], [5.828, 1.798, 12.122]]}, "run_times": ["melt and quench of 2 cells with the learned potential PET-MAD, 64 runs (166 atoms): 2,622 to 7,358 s each on 4 vCPUs (AMD EPYC, Intel Xeon).", "r²SCAN relaxation, 128 runs (166 atoms): 108 to 1,376 s each on 16 vCPUs (AMD EPYC, Intel Xeon).", "HSE06 single point, 4 runs (166 atoms): 600 to 848 s each on 16 vCPUs (AMD EPYC, Intel Xeon)."]}